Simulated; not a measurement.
{"material": "amorphous SiO₂/largely crystalline HfO₂ with an oxide layer of 75% Gd and 25% B", "family": "dipole layers between amorphous silica and largely crystalline hafnia", "design": {"dopant": "B", "codopant": "Gd", "share": 75}, "added_cations_1e14_per_cm2": {"B": 1.81, "Gd": 5.44}, "method": "Learned potentials made this structure. NEP89 quenched the two films, and PET-MAD relaxed them, and then, with every mass set to 25 u, melted the middle of the stack at 5000 K, held it at 3200 K for 4.5 ps, cooled it to 1400 K in 9 ps and then to 100 K, and relaxed it. r²SCAN in VASP at 420 eV (PAW, Γ point, dipole correction) then relaxed it for up to 12 steps, towards 0.12 eV/Å. Atoms tagged 0 stayed where the potentials put them, and those tagged 2 moved as one body. A threshold shift is the vacuum step of a blank, which is the same stack with a layer of HfO₂, less this stack's. The learned potential is poor for open 4f shells, so it melted Y in place of Gd, and only the DFT relaxation tells the two apart. There Gd is trivalent, with its 4f electrons held in the core, so their levels are left out of the gap. Our DFT code has no PAW file of Eu, Gd or Yb with 4f in the core, so VASP calculated these cells. The undoped ones are our DFT code's.", "check_against_measurements": "This method missed its check: for six elements, differences between mean shifts were 0.32 V off, where 0.25 was allowed and predicting no change gives 0.44. That supports a large change's direction, and not its size. The other quantities are unchecked. No measured shift was compared for B. Measured with Gd alone, in other stacks: about −0.35 V from a cap of unknown dose, though +0.11 V without the gate's silicon overlayer (Caraveo-Frescas et al., Applied Physics Letters, 2012).", "limits": "There is no silicon channel, gate metal or fixed charge, and the layer was put at the interface by hand. The potentials have no explicit long-range electrostatics. PET-MAD's energies favour large dipoles more than r²SCAN's do, so it probably exaggerates differences between layers. The slab's free faces can set its gap. The melt's height is fixed by an assumed volume for each oxide, which the added thickness mostly repeats.", "note": "This is one small glass. Its step scatters from glass to glass by 0.6 to 1.2 V, depending on the layer, so only the mean of many is a prediction. A state's shares are of its weight inside VASP's PAW spheres, and another division would give other shares.", "zero_of_the_shifts": "The blank only adds HfO₂ to HfO₂, which should shift nothing, yet its vacuum step lies 0.26 ± 0.05 V from that of the stack with no layer, for an unknown cause. So the zero of these shifts is unsure by about that much, and those from the blank were mostly more negative than the measured ones.", "threshold_shift_of_all_cells_V": {"mean": -0.361, "standard_error": 0.087, "cells": 128, "mean_from_the_stack_with_no_layer": -0.096}, "r2SCAN": {"vacuum_step_hafnia_less_silica_eV": -1.598, "slab_gap_eV": 4.075, "highest_filled_state_shares": {"O": 0.97, "Si": 0.01, "Hf": 0.0, "Gd": 0.02, "B": 0.0}, "lowest_empty_state_shares": {"O": 0.15, "Si": 0.0, "Hf": 0.84, "Gd": 0.0, "B": 0.0}, "threshold_shift_V": 0.802, "largest_force_left_eV_per_angstrom": 0.243, "dopants": {"B": {"effective_coordination_number": 2.97, "oxygen_bond_angstrom": 1.378, "share_of_its_oxygens_on_Si": 0.0, "share_of_its_oxygens_on_Hf": 0.33}, "Gd": {"effective_coordination_number": 5.35, "oxygen_bond_angstrom": 2.298, "share_of_its_oxygens_on_Si": 0.32, "share_of_its_oxygens_on_Hf": 0.5}}, "Si_O_Si_bridges": 45, "oxygens_on_one_Si": 6, "O_O_bonds": 0}, "structure_from_the_learned_potentials": {"cell_angstrom": [10.5, 10.5, 29.0], "elements": "O Si O O Si O O O Si O O O Si Si O O Si O O Si Si Si O O O O O O O Si Si O O Si O Si Si O Si O O O O O O O Si O O Si O Si O Si O Si O O O Si O O O Si O O Si Si O O O O O O Hf O O Hf O Hf O Hf O O Hf O O O O O O Hf O O Hf Hf O O Hf O Hf O O O O O O Hf Hf Hf O Hf O Hf Hf O Hf O O O O Hf O O O Hf Hf O O Hf O O O Hf O O Hf O O O Hf O O O O O O Gd O B Gd O O Gd B O O O O Gd O Gd O Gd", "tags": "11101001111001111000000001101101110011010000100011111010011010010000101122212222121121212211212111112211211111222112112211221221122212111222122111111111111111111111", "positions_angstrom": [[0.463, 8.761, 12.58], [9.353, 9.018, 12.434], [5.87, 6.038, 9.281], [5.727, 4.44, 7.45], [6.024, 8.3, 11.064], [9.86, 3.636, 6.05], [4.069, 10.345, 7.789], [7.336, 7.677, 10.33], [0.758, 2.124, 11.939], [6.899, 3.864, 9.826], [5.905, 7.824, 12.606], [3.89, 1.062, 5.447], [5.192, 7.603, 6.234], [6.051, 0.949, 11.001], [0.439, 5.532, 10.228], [3.12, 5.947, 9.402], [1.548, 6.423, 9.477], [2.062, 2.992, 5.799], [9.553, 6.292, 6.208], [6.739, 4.906, 8.608], [4.602, 10.347, 6.244], [10.162, 10.208, 6.676], [0.714, 2.523, 7.987], [4.682, 3.587, 5.362], [3.867, 2.398, 7.705], [8.508, 7.706, 12.974], [2.206, 1.442, 12.444], [0.279, 1.008, 5.879], [8.88, 2.264, 9.237], [8.422, 8.578, 9.54], [3.622, 2.554, 6.086], [1.578, 7.843, 10.287], [4.684, 1.139, 11.871], [7.064, 7.527, 13.743], [6.201, 0.14, 6.411], [4.479, 6.776, 9.078], [1.874, 8.289, 11.845], [0.413, 1.398, 10.516], [4.22, 1.172, 8.731], [3.073, 1.02, 9.877], [7.399, 4.626, 5.474], [4.439, 8.884, 5.537], [8.222, 4.952, 7.921], [5.248, 6.187, 5.44], [5.65, 1.319, 9.457], [1.017, 6.368, 7.916], [5.783, 4.693, 5.858], [9.318, 7.638, 8.544], [10.442, 5.627, 12.909], [0.005, 4.768, 11.589], [2.882, 9.584, 11.746], [3.215, 0.613, 11.437], [8.902, 10.132, 13.518], [8.778, 4.847, 6.375], [6.364, 9.889, 11.119], [7.301, 9.563, 6.914], [8.658, 9.953, 6.135], [1.193, 3.644, 11.662], [2.476, 7.194, 12.827], [10.303, 7.266, 7.3], [7.331, 1.885, 11.416], [10.142, 0.188, 8.23], [4.367, 7.405, 7.605], [8.097, 3.004, 10.447], [7.586, 9.566, 8.517], [0.325, 8.695, 6.646], [10.347, 1.604, 8.998], [0.586, 2.57, 6.371], [9.1, 3.932, 11.305], [6.732, 8.081, 6.512], [9.182, 9.298, 10.803], [4.687, 7.972, 10.201], [8.848, 9.38, 21.623], [5.349, 6.658, 21.822], [1.85, 8.132, 23.208], [5.509, 7.699, 17.942], [3.591, 1.736, 23.632], [0.096, 0.295, 22.102], [5.342, 4.128, 21.626], [0.096, 5.544, 22.109], [7.149, 7.999, 19.871], [5.351, 8.131, 23.213], [0.145, 7.668, 15.994], [3.343, 2.902, 19.133], [7.097, 0.294, 22.109], [3.365, 8.165, 19.126], [7.095, 1.733, 23.637], [6.87, 3.245, 14.843], [0.099, 9.427, 23.575], [1.847, 6.657, 21.82], [7.389, 0.558, 16.256], [8.935, 3.873, 19.444], [1.846, 1.408, 21.816], [4.548, 3.058, 14.476], [8.843, 2.88, 23.213], [1.775, 9.423, 19.53], [3.689, 0.073, 19.928], [8.604, 7.839, 17.754], [7.194, 1.266, 18.211], [8.773, 2.52, 17.826], [1.843, 2.879, 23.209], [7.102, 9.427, 23.586], [1.826, 5.766, 18.164], [6.057, 1.17, 14.084], [3.598, 6.987, 23.632], [7.153, 2.787, 19.726], [3.748, 5.308, 19.904], [5.38, 3.827, 19.438], [0.024, 1.43, 17.646], [3.786, 6.466, 18.01], [0.095, 1.732, 23.633], [3.597, 5.544, 22.107], [8.848, 6.658, 21.821], [3.737, 1.184, 18.072], [1.791, 4.248, 19.534], [8.846, 1.41, 21.82], [10.406, 6.528, 17.62], [0.3, 8.084, 19.072], [3.601, 9.43, 23.584], [0.1, 6.985, 23.636], [0.322, 2.884, 19.221], [8.961, 9.112, 19.51], [5.354, 9.378, 21.627], [5.347, 1.406, 21.823], [5.527, 5.14, 17.815], [8.85, 8.131, 23.21], [7.096, 5.543, 22.11], [0.012, 5.284, 20.015], [1.945, 4.211, 14.835], [3.596, 0.294, 22.106], [7.086, 4.176, 23.587], [1.853, 9.379, 21.623], [1.785, 0.342, 18.078], [5.343, 2.882, 23.212], [7.097, 0.011, 19.874], [0.053, 10.468, 20.071], [5.358, 9.102, 19.483], [8.837, 4.13, 21.629], [7.1, 6.984, 23.638], [1.843, 4.128, 21.626], [7.124, 6.569, 18.452], [0.088, 4.176, 23.583], [3.592, 4.179, 23.584], [7.012, 5.274, 19.995], [9.057, 10.421, 18.03], [5.465, 2.38, 17.918], [5.362, 10.353, 17.901], [9.029, 9.32, 15.919], [8.741, 5.32, 18.025], [1.128, 4.029, 15.935], [5.368, 4.946, 15.429], [3.642, 0.862, 16.069], [1.304, 2.813, 16.588], [1.253, 6.355, 14.393], [5.815, 2.467, 14.436], [3.685, 6.293, 16.074], [6.75, 6.123, 14.424], [0.238, 5.0, 16.222], [7.003, 8.624, 14.968], [5.586, 10.18, 15.586], [10.118, 0.8, 15.804], [2.546, 2.122, 14.676], [10.315, 2.048, 13.204], [8.499, 1.628, 14.354]]}, "structure_after_r2SCAN": {"cell_angstrom": [10.5, 10.5, 29.0], "elements": "O Si O O Si O O O Si O O O Si Si O O Si O O Si Si Si O O O O O O O Si Si O O Si O Si Si O Si O O O O O O O Si O O Si O Si O Si O Si O O O Si O O O Si O O Si Si O O O O O O Hf O O Hf O Hf O Hf O O Hf O O O O O O Hf O O Hf Hf O O Hf O Hf O O O O O O Hf Hf Hf O Hf O Hf Hf O Hf O O O O Hf O O O Hf Hf O O Hf O O O Hf O O Hf O O O Hf O O O O O O Gd O B Gd O O Gd B O O O O Gd O Gd O Gd", "tags": "11101001111001111000000001101101110011010000100011111010011010010000101122212222121121212211212111112211211111222112112211221221122212111222122111111111111111111111", "positions_angstrom": [[0.634, 8.704, 12.462], [9.526, 8.883, 12.281], [5.892, 6.066, 9.248], [5.727, 4.44, 7.45], [6.062, 8.322, 11.054], [9.86, 3.636, 6.05], [4.069, 10.345, 7.789], [7.356, 7.677, 10.317], [0.852, 2.098, 11.847], [6.914, 3.896, 9.852], [6.085, 7.936, 12.641], [3.89, 1.062, 5.447], [5.192, 7.603, 6.234], [6.099, 0.975, 10.948], [0.468, 5.633, 10.28], [3.144, 5.904, 9.382], [1.588, 6.432, 9.453], [2.062, 2.992, 5.799], [9.553, 6.292, 6.208], [6.739, 4.906, 8.608], [4.602, 10.347, 6.244], [10.162, 10.208, 6.676], [0.714, 2.523, 7.987], [4.682, 3.587, 5.362], [3.867, 2.398, 7.705], [8.725, 7.515, 12.722], [2.252, 1.368, 12.357], [0.279, 1.008, 5.879], [8.893, 2.289, 9.221], [8.43, 8.576, 9.51], [3.622, 2.554, 6.086], [1.719, 7.889, 10.185], [4.734, 1.189, 11.798], [7.317, 7.23, 13.524], [6.201, 0.14, 6.411], [4.479, 6.776, 9.078], [2.051, 8.234, 11.758], [0.423, 1.33, 10.484], [4.22, 1.172, 8.731], [3.075, 0.972, 9.857], [7.399, 4.626, 5.474], [4.439, 8.884, 5.537], [8.222, 4.952, 7.921], [5.248, 6.187, 5.44], [5.669, 1.358, 9.414], [1.017, 6.368, 7.916], [5.783, 4.693, 5.858], [9.318, 7.638, 8.544], [10.61, 5.457, 12.964], [0.086, 4.733, 11.572], [3.06, 9.54, 11.772], [3.301, 0.575, 11.4], [9.073, 9.944, 13.414], [8.778, 4.847, 6.375], [6.383, 9.909, 11.022], [7.301, 9.563, 6.914], [8.658, 9.953, 6.135], [1.266, 3.596, 11.471], [2.66, 7.085, 12.666], [10.303, 7.266, 7.3], [7.39, 1.883, 11.384], [10.142, 0.188, 8.23], [4.367, 7.405, 7.605], [8.13, 3.034, 10.439], [7.586, 9.566, 8.517], [0.325, 8.695, 6.646], [10.347, 1.604, 8.998], [0.586, 2.57, 6.371], [9.158, 3.938, 11.286], [6.732, 8.081, 6.512], [9.269, 9.279, 10.715], [4.706, 7.939, 10.241], [9.138, 9.041, 21.14], [5.639, 6.318, 21.339], [2.14, 7.793, 22.725], [5.755, 7.372, 17.505], [3.881, 1.397, 23.149], [0.386, -0.044, 21.619], [5.632, 3.789, 21.142], [0.386, 5.205, 21.626], [7.4, 7.651, 19.427], [5.641, 7.792, 22.73], [0.569, 7.356, 15.833], [3.685, 2.52, 18.832], [7.387, -0.046, 21.626], [3.652, 7.816, 18.728], [7.385, 1.394, 23.154], [6.909, 2.915, 14.582], [0.389, 9.088, 23.092], [2.137, 6.318, 21.337], [7.687, 0.219, 15.891], [9.159, 3.537, 19.015], [2.135, 1.069, 21.333], [4.585, 2.593, 14.288], [9.133, 2.541, 22.73], [2.078, 9.047, 19.099], [4.001, -0.296, 19.499], [8.921, 7.476, 17.424], [7.458, 0.935, 17.807], [9.08, 2.15, 17.442], [2.133, 2.54, 22.726], [7.392, 9.088, 23.102], [2.135, 5.434, 17.816], [6.238, 0.811, 13.815], [3.888, 6.648, 23.149], [7.405, 2.454, 19.293], [4.039, 4.957, 19.448], [5.634, 3.498, 18.988], [0.32, 1.021, 17.587], [4.045, 6.135, 17.623], [0.385, 1.393, 23.15], [3.887, 5.205, 21.624], [9.138, 6.319, 21.338], [4.065, 0.824, 17.695], [2.063, 3.791, 19.014], [9.136, 1.071, 21.337], [10.661, 6.155, 17.413], [0.565, 7.752, 18.794], [3.891, 9.09, 23.1], [0.39, 6.646, 23.153], [0.492, 2.495, 19.076], [9.207, 8.748, 19.087], [5.644, 9.039, 21.144], [5.637, 1.067, 21.34], [5.736, 4.814, 17.348], [9.14, 7.792, 22.727], [7.386, 5.204, 21.627], [0.276, 4.97, 19.481], [2.132, 3.732, 14.71], [3.886, -0.045, 21.623], [7.376, 3.836, 23.104], [2.143, 9.04, 21.139], [2.127, -0.01, 17.719], [5.633, 2.542, 22.728], [7.406, -0.336, 19.445], [0.347, 10.206, 19.561], [5.639, 8.748, 19.047], [9.127, 3.791, 21.146], [7.39, 6.644, 23.154], [2.133, 3.789, 21.143], [7.372, 6.235, 17.989], [0.378, 3.836, 23.1], [3.882, 3.84, 23.1], [7.259, 4.948, 19.531], [9.33, 10.066, 17.624], [5.743, 2.045, 17.496], [5.692, 10.027, 17.511], [9.468, 9.003, 15.574], [8.937, 4.966, 17.602], [1.421, 3.717, 15.883], [5.427, 4.606, 14.935], [3.891, 0.382, 15.758], [1.717, 2.674, 16.798], [1.672, 6.04, 14.324], [5.856, 2.073, 14.206], [3.796, 6.022, 15.678], [6.884, 5.739, 13.852], [0.474, 4.644, 16.076], [7.422, 8.085, 14.918], [5.857, 9.698, 15.193], [10.76, 0.583, 15.608], [2.37, 1.53, 14.66], [10.455, 2.016, 13.144], [8.63, 1.48, 14.223]]}, "run_times": ["melt and quench of 2 cells with the learned potential PET-MAD, 64 runs (164 atoms): 2,567 to 9,556 s each on 4 vCPUs (AMD EPYC, Intel Xeon).", "r²SCAN relaxation in VASP, 128 runs (164 atoms): 756 to 5,720 s each on 16 vCPUs (AMD EPYC, Intel Xeon).", "HSE06 single point in VASP, 4 runs (164 atoms): 1,456 to 2,248 s each on 16 vCPUs (AMD EPYC, Intel Xeon)."]}